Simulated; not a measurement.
{"formula": "HfZrPt2Sn2", "space_group": "Pm", "property": "band gap", "method": {"name": "HSE06, without phonons or spin–orbit coupling, but for the values that name the coupling", "program": "dft", "known_error": "In our tests on nine compounds of Pd, Pt or Ir without moments, none an oxide, fluoride or chloride, HSE06 missed the measured gap by 0.3 eV on average, either way."}, "notes": ["The change that spin–orbit coupling makes to the gap is from HSE06 made self-consistent with it.", "HSE06's band edges weren't searched for again with the coupling, so its gap with that may really be narrower.", "Coordinates of k are in the reciprocal axes of the conventional cell."], "caution": "The crystal's structure or ground state is in some doubt; see the notes after the results.", "values": {"band_gap_eV": 1.25, "gap_type": "direct", "valence_top_at": "Γ", "conduction_bottom_at": "Γ", "least_direct_gap_eV": 1.25, "band_gap_with_spin_orbit_eV": 1.14, "gap_type_with_spin_orbit": "indirect, but nearly direct", "least_direct_gap_with_spin_orbit_eV": 1.15}, "structure": {"cell": {"a": 8.996, "b": 4.498, "c": 13.496, "beta": 109.47}, "sites": [["Hf", "1a", 0, 0, 0], ["Hf", "1a", 0.2499, 0, 0.5004], ["Hf", "1a", 0.4998, 0, 0.0001], ["Hf", "1b", 0.1252, 0.5, 0.7504], ["Zr", "1a", 0.7502, 0, 0.5005], ["Zr", "1b", 0.3748, 0.5, 0.2502], ["Zr", "1b", 0.6251, 0.5, 0.7505], ["Zr", "1b", 0.875, 0.5, 0.2501], ["Pt", "1a", 0.1877, 0, 0.8752], ["Pt", "1a", 0.4363, 0, 0.376], ["Pt", "1a", 0.688, 0, 0.8766], ["Pt", "1a", 0.9393, 0, 0.3758], ["Pt", "1b", 0.0619, 0.5, 0.1236], ["Pt", "1b", 0.3109, 0.5, 0.6249], ["Pt", "1b", 0.5615, 0.5, 0.1238], ["Pt", "1b", 0.8146, 0.5, 0.6264], ["Sn", "1a", 0.1247, 0, 0.2496], ["Sn", "1a", 0.3747, 0, 0.7503], ["Sn", "1a", 0.6248, 0, 0.25], ["Sn", "1a", 0.8758, 0, 0.7511], ["Sn", "1b", 0.0005, 0.5, 0.5005], ["Sn", "1b", 0.2497, 0.5, 0.9995], ["Sn", "1b", 0.4999, 0.5, 0.5009], ["Sn", "1b", 0.7499, 0.5, 0.0002]], "relaxed_in": "r²SCAN", "starting_structure": "a calculated one from the Open Quantum Materials Database"}, "ground_state": {"method": "r²SCAN", "program": "dft", "energy_above_hull_meV_per_atom": 0, "band_gap_eV": 1.08, "band_gap_with_spin_orbit_eV": 0.95, "magnetic_order": "none"}, "notes_on_the_results": {"notes": ["The conduction bands are as low at the zone-boundary point k = (0, 0.5, 0.5), to within 0.01 eV.", "The remaining notes are on the crystal's structure and ground state.", "The ground state's band edges weren't searched for again with spin–orbit coupling, so its gap with that may be too wide."]}, "run_times": {"this_property": ["HSE06 single point with band energies (24 atoms, 30 k-points, bands at 5 k-points): 59 s on 32 vCPUs (AMD EPYC).", "HSE06 single point with band energies (24 atoms, 8 k-points, bands at 1 k-point): 27 s on 16 vCPUs (AMD EPYC).", "HSE06+SOC single point with band energies (24 atoms, 8 k-points, bands at 1 k-point): 2.8 min on 32 vCPUs (AMD EPYC).", "Together these used 2.1 vCPU-hours."]}}